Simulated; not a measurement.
{"formula": "Rb2CuAuBr2Cl4", "space_group": "I4/mmm", "property": "band gap", "method": {"name": "HSE06, without phonons or spin–orbit coupling, but for the values that name the coupling", "program": "dft", "known_error": "In our one test on a compound with trivalent Cu, Ag or Au, the mixed-valent AgO, HSE06's gap was a few tenths of an eV narrower than the measured one, though it often overstates other metals' gaps between d levels."}, "notes": ["If this gap lies between the filled and the empty d levels of Au and Cu, HSE06 may overstate it, since in pyrite it sets such levels over 1 eV farther apart than GW does (Zhang and Jiang, 2021, Front. Chem. 9, 747972).", "HSE06's band edges were sought on its k-mesh, at points where the ground state's bands lie at or near their edges, and where its own levels pointed to a narrower gap. So a place that symmetry doesn't fix is usually taken from those bands, and is only rough.", "The change that spin–orbit coupling makes to the gap is from HSE06 made self-consistent with it.", "Coordinates of k are in the reciprocal axes of the conventional cell.", "The remaining notes are on the crystal's structure and ground state.", "r²SCAN binds monovalent Cu in halides too weakly against divalent Cu and the metal, by 0.3 to 0.5 eV for each Cu atom in our tests against measurement. So it makes the real CuCl, CuBr and CuI unstable, and halides with less Cu too stable."], "values": {"band_gap_eV": 0.58, "gap_type": "indirect", "valence_top_at": "near k = (0.31, 0, 0)", "conduction_bottom_at": "near k = (0.5, 0, 0)", "least_direct_gap_eV": 0.67, "least_direct_gap_at": "near k = (0.44, 0, 0)", "band_gap_with_spin_orbit_eV": 0.62, "least_direct_gap_with_spin_orbit_eV": 0.72}, "structure": {"cell": {"a": 7.037, "c": 10.911}, "sites": [["Rb", "4d", 0, 0.5, 0.25], ["Cu", "2a", 0, 0, 0], ["Au", "2b", 0, 0, 0.5], ["Br", "4e", 0, 0, 0.2138], ["Cl", "8h", 0.262, 0.262, 0]], "relaxed_in": "r²SCAN+rVV10", "starting_structure": "a calculated one from the Open Quantum Materials Database"}, "ground_state": {"method": "r²SCAN+rVV10", "program": "dft", "energy_above_hull_meV_per_atom": 30, "band_gap_eV": 0.15, "band_gap_with_spin_orbit_eV": 0.18, "magnetic_order": "none"}, "notes_on_the_results": {"notes": ["At their nearest, the two edges' k-points lie 0.17 Å⁻¹ apart.", "The coupling changes the ground state's gap by at most a third, and on average narrows its direct gaps by under a third of the least one, so the bands are taken not to be inverted by it.", "In hindsight, the test on AgO probably shows no error of HSE06's."]}, "run_times": {"this_property": ["HSE06 single point with band energies, 6 runs (10 atoms): from 8 s (3×3×3 k-mesh, bands at 6 k-points) to 42 s (75 k-points, bands at 11 k-points) on 16 vCPUs, summing to 2.7 min.", "HSE06 single point, 2 runs (10 atoms): 10 s (3×3×3 k-mesh) and 23 s (75 k-points) on 16 vCPUs (Intel Xeon).", "HSE06+SOC single point with band energies, 3 runs (10 atoms, 75 k-points): from 2.4 min (bands at 4 k-points) to 3.7 min (bands at 11 k-points) on 32 vCPUs (Intel Xeon), summing to 9.1 min.", "Together these used 5.7 vCPU-hours."]}}